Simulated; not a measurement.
{"film": "amorphous In–W oxide (In:W = 14:1)", "defect": "one added H", "series": "Added H atoms in amorphous In–W oxide (In:W = 14:1), from site to site", "method": "Plane-wave PAW DFT in our DFT code, at the one k-point (¼, ¼, ¼) and at the film's own fixed lattice. r²SCAN found the structures, with the middle of a smooth cutoff at 330 eV in the searches and then at 540 eV. HSE06, DD-PBE0 and HISS are single points at those structures, at 510 eV. DD-PBE0 has 1/ε∞ = 0.24 of exact exchange, by the film's calculated ε∞, and HISS is a double range-separated hybrid. An even number of electrons was relaxed without spin, and then tested for a lower magnetic state in r²SCAN, but in the hybrids' single points only at saddles with a narrow gap, and where W has about a fifth or more of r²SCAN's highest filled level. \"HSE06, relaxed\" is no single point, but has each structure converged again in HSE06. At each charge DFT relaxed starting structures about the site, and for a full shell that stayed there a learned potential proposed more. The lowest form at the site was taken, which needn't be the lowest in the cell. Where hops were searched, it then settled, step by step, into any lower minimum that it reaches with its electrons kept, either over less than 0.2 eV or, if that minimum is no hop away, by a way no higher than its lowest hop. Values are for the settled form unless they say otherwise. No search was made for single electrons on one or two W ions, which r²SCAN may not hold. H was searched throughout one sphere, of radius 3.5 Å about an O, so its forms lie at different places. At +1 it's a hydroxyl. At −1 it was searched as H⁻ on metal, and separately as a hydroxyl beside two electrons that metals trap within 4.2 Å of the H, and a level takes the lower of those in each method unless it says otherwise. That second search mostly began by drawing two metals together as the O between them made way, or by making room for a lone pair on any Sn, Sb or Ge. It had no learned potential, hops or settling, so how fast its form arises is unknown, and charge 0 wasn't started from it. A formation energy has the Fermi level at the conduction edge, counts O from ½O₂ and H from ½H₂ at rest, and has Kumagai and Oba's correction for a charge's images. A level (q/q′) is the Fermi level at which those charges tie. Levels are counted from the same method's conduction edge in the perfect cell, with its atoms at rest, so a negative one is in the gap and a positive one in the band. That edge is at Γ, from a 2×2×2 mesh. Electrons that spread over more than a quarter of the atoms are the band's, and give no value. Atoms' shares and charges, lengths and harmonic wavenumbers are r²SCAN's. A free energy adds the ideal gas and three modes for each atom that comes or goes, and no other change in the film's vibrations or edges. To see whether the glass itself had relaxed, each full shell's form was undone, with any missing O put back in the best of up to 25 holes. A form one hop away wasn't, and may include such a gain. It's the end of one of the lowest few hops, and others may end lower. A metal counts as bonded to O and to H within 2.65 and 2.45 Å for In and 2.55 and 2.25 Å for W. A bond to O is broken or made if it passes that by 0.15 Å on both sides. Coordinates are in Å from the O, the vacant site, the H or the middle of two H.", "film's_making": "The film is modelled by 6 cubic and periodic cells of 156 atoms, with no surface and no hydrogen of their own. They're fully oxidised (In at +3, W at +6), so no cation dopes them, and they have no carriers. A learned potential cooled each from a melt, at 30 K/ps from 1,900 to 700 K, at no pressure. Its cations began mixed at random, and cells so small can't show whether they would separate. 1 more of this film's cells was dropped for beginning to crystallise. r²SCAN relaxed the cells to zero pressure, though a cube keeps a shear stress, mostly of 1 to 2 GPa, and aged them: it put a vacancy (neutral, and +2) or a proton at each O, or a hydride beside each metal atom, relaxed, undid that and relaxed again, and kept forms that were over 0.04 eV lower with no O–O or metal–metal bond. A wider search can still find lower ones. A sputtered or ALD film isn't made so, and its structure may differ.", "known_errors": "A random sample of defects was repeated, across some tens of amorphous oxides of In or Sn with various other cations. At the same structures, 34 r²SCAN levels differed in VASP by 0.03 eV, and 70 formation energies by 0.05 (root mean squares; 2 and 4% of the gap). From each method's conduction edge, 136 levels lay on average 0.53 eV higher in r²SCAN than in the RPA with G₀W₀'s edge, and 0.38 higher in HSE06 (20 and 14% of G₀W₀'s gap). DD-PBE0's and HISS's differed from the RPA's by 2 and 4% of it (root mean squares), though their gaps are 19 and 23% wider. None of those was a one-electron level, or that of a hydroxyl's own search. At 16 sites in ten oxides with other cations than In, Ga and Zn, about 50% more starts were added to r²SCAN's search for a hydroxyl at −1. Fourteen kept their energy within 0.05 eV. One came out 0.09 eV higher, and one 0.74 lower, which lowers its level by about a third of r²SCAN's gap. The following tests are of the same methods in amorphous In–Ga–Zn oxides. At 34 sites r²SCAN's search was repeated with twice the effort and another seed. Of their 60 forms, 49 kept their energy within 0.05 eV. Seven came out lower, by up to 0.4 eV (about 30% of r²SCAN's gap), and four higher, by up to 0.75. Forms in five compositions were relaxed again in cells eight times as large, in r²SCAN at the lower cutoff and with no new search. Some bare vacancies then gave their electrons to the band, and fell by 0.4 to 1.5 eV (30% of r²SCAN's gap or more), so the small cell can hold forms that a film wouldn't. They were all three neutral ones whose filled level lay within 0.3 eV of the conduction edge, three of 13 from there to 0.7, and seven of nine at +1 within 0.6, but none of 13 deeper forms. With electrons kept at the defect, 39 levels moved by 0.05 eV (root mean square; 4% of that gap), and 81 formation energies by 0.06, but 20 others, in which more than five atoms move over 0.5 Å, by 0.18 (15%). Those tests were made before the hydroxyl was searched at −1. With about twice the starts its energy stayed within 0.05 eV at 17 of 24 sites, fell at six, by up to 0.3 eV (about 25% of r²SCAN's gap), and rose at one, by 0.4. A site then also starts from the whole cell's other minima, which lowered about one in eight, by a median of 0.3 eV and up to 1.2. Others may be missed by as much. In cells eight times as large, 20 forms with two electrons trapped beside one H were relaxed again too. Five of the nine whose filled level lay over r²SCAN's conduction edge or within 0.3 eV of it gave them to the band, but none of 11 deeper ones. With their electrons kept, their levels moved by 0.05 eV (root mean square; 3% of r²SCAN's gap). With the hydroxyl, 13 r²SCAN levels differed in VASP by 0.02 eV (2% of the gap), and 11 lay on average 0.57 eV over the RPA's, HSE06's 0.36 over, DD-PBE0's 0.04 under and HISS's 0.06 over (19, 12, 1 and 2% of G₀W₀'s gap). The correction for images puts its whole charge at the H, which by a model of two point charges lowers its level by about 0.02 eV.", "lab_check": "Nothing that this method gives for defects in this film has been checked against measurements. Against six measured amorphous oxides with Sn or Mg, HSE06's gaps were on average 31% too narrow, and HISS's and DD-PBE0's 12 and 15% off (root mean squares). What follows is of the same method in oxides of In, Ga and Zn alone. We found no measured thermodynamic level or formation energy of this defect in an amorphous film, so those and their trends with composition are unchecked. r²SCAN and HSE06 make H a shallow donor in crystalline ZnO, In₂O₃ and β-Ga₂O₃, as H or muonium is observed to be, while DD-PBE0 and HISS put its (+1/−1) level 0.3 eV under β-Ga₂O₃'s conduction edge. In dense amorphous InGaZnO₄ each method makes the lowest H⁺ stabler than the lowest H⁻ up to the conduction edge, in all eight cells, and in HSE06 no neutral atom was stable at any of 58 sites, as measured carriers and muons imply. A hydroxyl beside two trapped electrons, which was searched after that check, is stabler than the cell's lowest H⁺ at the edge in one of them in DD-PBE0 and HISS, and in none in r²SCAN or HSE06. With no bar set, H⁻'s filled level there (at the 50 or so sites where it stood out from the valence band) was on average 27% shallower in HSE06 than a measured state that grows with H but may be OH's, and 3 to 6% deeper in HISS and DD-PBE0. Five of hydrogen's harmonic wavenumbers in crystalline ZnO and In₂O₃ were 5.3% from measured ones in r²SCAN (root mean square, with the stretches' anharmonicity taken out), which just misses our bar of 5%. HSE06's gap of amorphous InGaZnO₄ is 21% under measured ones, and DD-PBE0's and HISS's are 8 to 9% over.", "cell": {"atoms": "In56 W4 O96", "side_Å": 12.61, "film's_density_g/cm³": 7.04}, "site": "cell 5, site 85, an O that was chosen at random, apart from its cell's others", "cell's_gap_eV": {"r²SCAN": 1.16, "HSE06": 2.1, "DD-PBE0": 2.7, "HISS": 3.05, "HSE06, relaxed": 2.18}, "calculated_static_permittivity_in_the_correction": 18.3, "charges": [{"charge": "+1", "starting_structures": "59, of which 15 went to another place or bonding", "hydrogen_is": "a hydroxyl", "hydrogen": [{"nearest_O_Å": 0.999, "next_O_Å": 1.65, "between_those_O_Å": 2.62, "nearest_O's_metals": "In at 2.09 Å (6 O), In at 2.28 Å (6 O), In at 2.30 Å (6 O)", "Bader_charge_e": 0.62}], "from_the_chosen_site_Å": 1.78, "film's_change": {"furthest_move": "O by 0.39 Å"}, "atoms_within_3.5_Å_xyz": "H 0.00 0.00 0.00; O 0.51 0.65 0.56; O -0.71 -1.38 -0.55; O 1.87 0.53 -1.62; In -2.22 -0.98 1.12; In -0.58 1.75 1.96; In 1.45 -0.67 2.18; In 0.90 -1.35 -2.18; In 1.20 2.37 -0.77; O -0.71 -0.65 2.63; O -1.86 1.72 -1.39; In -0.07 -3.30 0.22; O -2.71 1.07 1.62; O -0.26 3.37 0.50", "H's_wavenumbers_cm⁻¹": [3016, 1134, 976], "formation_energy_eV": {"r²SCAN": -1.28, "HSE06": -1.13, "DD-PBE0": -0.86, "HISS": -0.76}, "of_which_the_images'_correction_in_r²SCAN_eV": 0.08, "to_add_for_a_free_energy_eV": {"for its H, against 0.05 bar of H₂": {"100 °C": 0.44}}}, {"charge": "0", "searched_without": "any start from the hydroxyl beside trapped electrons, which with one electron may be a form too, and the lowest", "starting_structures": "2, of which 2 gave electrons to the conduction band", "no_form": "r²SCAN found none here, and the hybrids weren't tried."}, {"charge": "−1", "searched_as": "H⁻ on metal", "starting_structures": "45, of which 3 went to another place or bonding and 19 gave electrons to the conduction band", "hydrogen_is": "H on metal", "hydrogen": [{"nearest_O_Å": 2.277, "its_metals": "In at 1.78 Å (4 O), In at 1.97 Å (5 O)", "Bader_charge_e": -0.38}], "from_the_chosen_site_Å": 2.54, "film's_change": {"furthest_move": "O by 0.92 Å", "move_over_0.5_Å": "3 O", "bonds_broken": "2 In–O", "bonds_made": "1 In–O"}, "atoms_within_3.5_Å_xyz": "H 0.00 0.00 0.00; In 0.67 0.91 1.37; In -0.71 -1.72 0.66; O -0.60 1.08 -1.91; O -1.81 -0.05 1.65; O 0.67 -2.28 -1.01; O 2.59 0.51 0.70; O 0.80 -1.36 2.25; O 1.00 2.69 0.02; O -2.07 -1.74 -0.98; In -0.92 2.87 -1.05; In 2.52 1.64 -1.13; In -2.30 -0.03 -2.34; O -3.05 1.08 -0.56; O -1.73 2.75 0.94", "H's_wavenumbers_cm⁻¹": [1607, 1089, 697], "highest_filled_Kohn–Sham_level_with_over_8%_on_H,_where_near_or_over_the_valence_edge_eV": {"r²SCAN": -1.03, "HSE06": -1.81, "DD-PBE0": -2.41, "HISS": -2.62, "HSE06, relaxed": -1.92}, "formation_energy_eV": {"r²SCAN": 1.8, "HSE06": 1.49, "DD-PBE0": 1.23, "HISS": 0.89, "HSE06, relaxed": 1.46}, "of_which_the_images'_correction_in_r²SCAN_eV": 0.08, "to_add_for_a_free_energy_eV": {"for its H, against 0.05 bar of H₂": {"100 °C": 0.33}}}, {"charge": "−1", "searched_as": "a hydroxyl beside two trapped electrons", "starting_structures": "90, of which 67 gave electrons to the conduction band, 5 went to another place or bonding and 8 trapped their charge elsewhere in the film", "hydrogen_is": "a hydroxyl", "hydrogen": [{"nearest_O_Å": 0.973, "next_O_Å": 1.89, "between_those_O_Å": 2.6, "nearest_O's_metals": "In at 2.12 Å (6 O), In at 2.26 Å (6 O)", "Bader_charge_e": 0.58}], "trapped_electrons": {"of_the_highest_filled_level": "In with 4 O has 16% (and gains 0.46 e), In with 4 O has 12% (and gains 0.45 e), In with 5 O has 6% (and gains 0.19 e)", "closest_of_those_metals": "In–In at 2.94 Å, against 3.07 in the perfect film"}, "from_the_chosen_site_Å": 1.82, "film's_change": {"furthest_move": "O by 1.72 Å", "move_over_0.5_Å": "4 O", "bonds_broken": "4 In–O", "bonds_made": "3 In–O"}, "atoms_within_3.5_Å_xyz": "H 0.00 0.00 0.00; O -0.69 0.54 0.42; O 0.02 -1.88 -0.19; In -1.43 -1.30 1.49; O 1.93 0.91 1.51; In 0.05 1.36 2.23; O 2.51 0.19 -1.08; In 1.57 -1.67 -1.71; In 1.97 2.10 -0.27; In -0.42 1.41 -2.71; O -2.79 -1.32 -0.16; O 0.13 -0.88 3.01; O -1.54 -0.54 -2.79; O 0.37 3.12 0.82; In -2.93 0.46 -1.51; O -2.30 0.50 2.44; In -1.51 3.09 -0.38; In -1.65 -2.61 -1.56", "H's_wavenumbers_cm⁻¹": [3588, 856, 698], "trapped_electrons'_Kohn–Sham_level_eV": {"r²SCAN": -0.23, "HSE06": -0.71, "DD-PBE0": -1.29, "HISS": -1.21, "HSE06, relaxed": -0.72}, "formation_energy_eV": {"r²SCAN": 1.76, "HSE06": 1.49, "DD-PBE0": 1.23, "HISS": 1.2, "HSE06, relaxed": 1.45}, "of_which_the_images'_correction_in_r²SCAN_eV": 0.06, "to_add_for_a_free_energy_eV": {"for its H, against 0.05 bar of H₂": {"100 °C": 0.43}}, "relaxed_at_+1,_in_r²SCAN_at_the_lower_cutoff": {"over_the_form_given_at_+1_eV": 0.58, "film's_furthest_atom_from_its_first_place_Å": 0.34}}], "level_(+1/−1)_from_the_conduction_edge_eV": {"r²SCAN": 1.52, "HSE06": 1.31, "DD-PBE0": 1.04, "HISS": 0.83}, "that_level_with_each_form_at_−1_eV": {"searched as H⁻ on metal": {"r²SCAN": 1.54, "HSE06": 1.31, "DD-PBE0": 1.05, "HISS": 0.83}, "searched as a hydroxyl beside two trapped electrons": {"r²SCAN": 1.52, "HSE06": 1.31, "DD-PBE0": 1.04, "HISS": 0.98}}, "stable_charge_at_the_conduction_edge,_before_any_hop": {"r²SCAN": "+1", "HSE06": "+1", "DD-PBE0": "+1", "HISS": "+1"}, "those_methods_agree_on_it": true, "notes": ["At charge +1, relaxing in HSE06 led to another structure, with a move of 0.5 Å, so that has no value.", "In the second form at −1, in r²SCAN, the highest filled level lies over the conduction edge or within 0.3 eV of it, so in a larger cell the band may take its electrons.", "In the second form at −1, a start whose charge was trapped further off, and so doesn't count as this defect's, lay 0.5 eV lower in the search."], "note_on_the_runs": "A run of rough relaxations has up to four, with the time of all and the steps of the longest.", "run_times": ["rough r²SCAN relaxations of a search, in our DFT code, 57 runs (156 to 157 atoms): 61 to 3,235 s each on 4 vCPUs (AMD EPYC, Intel Xeon).", "relaxations with a learned potential, and not DFT, 2 runs (157 atoms): 7 s each on one shared H100.", "r²SCAN relaxation and single point, in our DFT code, 4 runs (156 to 157 atoms): 213 to 855 s each on 8 vCPUs (AMD EPYC, Intel Xeon).", "single points in HSE06, DD-PBE0, HISS, with the search for lower states, in our DFT code, 4 runs (156 to 157 atoms): 44 to 78 s each on one H100.", "HSE06 relaxation and single point, in our DFT code, 4 runs (156 to 157 atoms): 23 to 30 s each on one H100.", "r²SCAN force constants by finite differences, in our DFT code, 3 runs (157 atoms): 346 to 1,247 s each on 8 vCPUs (Intel Xeon).", "the molecule H₂ in each method, in our DFT code (2 atoms): 312 s on 8 vCPUs (Intel Xeon).", "single points in r²SCAN, HSE06, DD-PBE0, HISS, with the search for lower states, in our DFT code (156 atoms): 158 s on one H100.", "single points in HSE06, with the search for lower states, in our DFT code (156 atoms): 36 s on one H100."]}